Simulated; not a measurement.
{"formula": "Rb2Ac2PaS6", "space_group": "C2/m", "property": "magnetic ground state among collinear orders", "method": {"name": "r²SCAN+rVV10", "program": "dft", "known_error": "On compounds of Ce, Yb and the actinides in our tests, it told rightly whether a magnet has a net moment or is an antiferromagnet in 29 of 41, and gave moments to 30 of 43 that have no magnetic order."}, "notes": ["The moments are spins alone, and a site's is that within a sphere whose radius is about 0.4 of its atom's shortest bond.", "The values with spin–orbit coupling rest on a further run, with no atom moved and the spins started along c. All the others leave it out.", "Few compounds of Pa have been made, so a missing competing phase is likelier than usual.", "A partly filled 5f shell has several states in r²SCAN, and a calculation can end in one that is up to 0.1 eV per atom above the lowest, with another gap and another ranking of the magnetic orders.", "The moments on protactinium are the spins alone, without the orbital moment, which opposes the spin and is usually as large or larger. The real moments on protactinium, and their order, may be quite different, or they may vanish.", "r²SCAN puts the filled 5f levels of protactinium too high and the empty ones too low, so the real gap may be much wider than r²SCAN's.", "With spin–orbit coupling a gap in r²SCAN+rVV10 is usually too narrow, so it needn't be nearer the real one than the gap without."], "caution": "Some of these results are doubtful; see the notes after them.", "structure": {"cell": {"a": 7.532, "b": 12.854, "c": 8.076, "beta": 108.04}, "sites": [["Rb", "4g", 0, 0.17, 0], ["Ac", "4h", 0, 0.3351, 0.5], ["Pa", "2c", 0, 0, 0.5], ["S", "4i", 0.239, 0, 0.3034], ["S", "8j", 0.2196, 0.1573, 0.6953]], "relaxed_in": "r²SCAN+rVV10", "starting_structure": "a calculated one from the Alexandria database"}, "values": {"magnetic_order": "ferromagnetic", "kind_of_order_is_decided_in_this_method": false, "net_moment_μB_per_formula_unit": 1.0, "magnetisation_T": 0.031, "site_moments_μB": {"Pa": 0.91}, "with_spin_orbit": {"sizes_of_spin_moments_μB": {"Pa": 0.83}, "net_spin_moment_μB_per_formula_unit": 0.93}, "without_it_on_the_same_k_points": {"sizes_of_spin_moments_μB": {"Pa": 0.91}, "net_spin_moment_μB_per_formula_unit": 1.0}, "list_of_orders": [{"order": "spins opposed in none of the Pa–Pa pairs at 7.45 Å and all at 8.08 Å", "energy_meV_per_magnetic_atom": -0.1}, {"order": "parallel spins", "energy_meV_per_magnetic_atom": 0}, {"order": "spins opposed in half of the Pa–Pa pairs at 7.45 Å and all at 8.08 Å", "energy_meV_per_magnetic_atom": 1.2}, {"order": "spins opposed in half of the Pa–Pa pairs at 7.45 Å and none at 8.08 Å", "energy_meV_per_magnetic_atom": 1.2}, {"order": "spins opposed in all of the Pa–Pa pairs at 7.45 Å and all at 8.08 Å", "energy_meV_per_magnetic_atom": 1.4}]}, "ground_state": {"method": "r²SCAN+rVV10", "program": "dft", "energy_above_hull_meV_per_atom": 66}, "notes_on_the_results": {"notes": ["By their coarse meshes of k-points, the list's energies can be several meV off.", "The magnetic order is undecided, since the lowest states are too close to rank with confidence. One of them has opposed spins and no net moment, and the values are for another. The spins lie 7.4 Å or more apart and hardly couple, so they would be paramagnetic at all but the lowest temperatures.", "This is the lowest state found from seven collinear starts. The list's distances and energies, per Pa, are from rougher runs with fewer k-points, on the structure relaxed from parallel spins. With the full k-points, and relaxed only where that promised a gain, the best other state lies within 0.1 meV per Pa of it. The list leaves out further states, from +1.4 up."]}}